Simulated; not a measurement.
{"formula": "Na2PSe2S", "space_group": "C2/m", "property": "effective masses", "method": {"name": "r²SCAN+rVV10 without spin–orbit coupling or phonons, as the bare bands' conductivity masses, averaged over each edge's carriers at 300 K", "program": "The DFT code and BoltzTraP2 26.3.1", "known_error": "In our tests against HSE06 with spin–orbit coupling, r²SCAN's mean masses were 8% off for the electrons of 12 semiconductors and 13% off for the holes of nine, which were mostly too light."}, "notes": ["A carrier's mass is the harmonic mean over directions.", "The distance to the next band is the least at one k-point, among the states within 0.1 eV of the edge.", "Coordinates of k are in the reciprocal axes of the conventional cell.", "The remaining notes are on the crystal's structure and ground state.", "The gap in r²SCAN+rVV10 is typically 20 to 30% too narrow, by our tests."], "values": {"electron_mass_mₑ": 0.62, "electron_masses_by_direction_mₑ": {"along [101]": 0.45, "along b": 0.47, "at 6° from [10−1]": 2.0}, "electron_density_of_states_mass_mₑ": 0.7, "effective_density_of_conduction_states_at_300_K_per_cm3": 1.5e+19, "conduction_bottom_at": "zone-boundary point k = (0, 0, 0.5)", "distance_to_the_next_conduction_band_eV": 0.73, "hole_mass_mₑ": 1.4, "hole_masses_by_direction_mₑ": {"along b": 0.77, "at 4° from [101]": 1.4, "at 3° from [10−1]": 6.5}, "hole_density_of_states_mass_mₑ": 2.0, "effective_density_of_valence_states_at_300_K_per_cm3": 6.9e+19, "valence_top_at": "zone-boundary point k = (0, 1, 0)", "distance_to_the_next_valence_band_eV": 0.33}, "structure": {"cell": {"a": 6.804, "b": 11.726, "c": 7.729, "beta": 108.3}, "sites": [["Na", "4g", 0, 0.16, 0], ["Na", "4h", 0, 0.3319, 0.5], ["P", "4i", 0.4479, 0, 0.8444], ["Se", "8j", 0.2364, 0.3455, 0.2376], ["S", "4i", 0.2933, 0, 0.2335]], "relaxed_in": "r²SCAN+rVV10", "starting_structure": "a calculated one, made by putting other elements into a structure from the Materials Project or the Crystallography Open Database and relaxing it with the learned potential PET-OMat"}, "ground_state": {"method": "r²SCAN+rVV10", "program": "dft", "energy_above_hull_meV_per_atom": 7, "magnetic_order": "none"}, "run_times": {"this_property": ["r²SCAN+rVV10 single point with band energies, 5 runs (12 atoms, 32 k-points): from 8 s (bands at 55 k-points) to 22 s (bands at 320 k-points) on 16 vCPUs (Intel Xeon), summing to 74 s.", "r²SCAN+rVV10 single point with band energies (12 atoms, 32 k-points, bands at 5 k-points): 5 s on 4 vCPUs (AMD EPYC).", "BoltzTraP2, band interpolation and Boltzmann transport (12 atoms, 3 bands, 575 irreducible k-points): 23 s on 4 vCPUs (Intel Xeon).", "Together these used 22 vCPU-minutes."]}}